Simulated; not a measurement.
{"formula": "LiMgCoF6", "space_group": "P4_2nm", "property": "magnetic ordering temperature, exchange couplings and magnons", "method": {"name": "r²SCAN+U (U = 2.3 eV on Co) fit to collinear orders' energies, with a classical Monte Carlo", "program": "The DFT code and UppASD 6.0.2", "known_error": "On oxides and fluorides with a U it was mostly too low, and came within a quarter of the measured ordering temperature for 7 of 9 in our first test but only 1 of 11 in a second, where it gave 0.1 to 2 times the measured one, and it was far too high for a ferromagnetic iodide."}, "notes": ["These values belong to the calculated collinear order, which may well not be the real one, and another order would have others.", "The couplings are from the energies of collinear orders, with the relaxed crystal held. 14 runs were made, in cells of up to 36 atoms. The k-meshes have 24 to 75 points.", "The model leaves out anisotropy, which can hold a collinear order against a small gain.", "The Curie–Weiss temperature is much rougher than an ordering temperature, and can have the wrong sign where couplings compete.", "A coupling's neighbours are the number of such pairs that an atom of its first site has, on average.", "With the same couplings, quantum spins S would have mean-field and Curie–Weiss temperatures (S + 1)/S times as large as these classical ones.", "With a U the couplings and magnons may still be too strong. Classical spins order too low, which can hide that in the temperature.", "The remaining notes are on the crystal's structure and ground state.", "In our tests on five chlorides and bromides, the gap in r²SCAN with a U was up to 1.5 eV too narrow. We have tested no fluoride, whose gap may be several eV too narrow.", "r²SCAN+U can choose the wrong magnetic order, or give one to a crystal that really has none."], "caution": "Some of these results are doubtful; see the notes after them.", "values": {"neel_temperature_K": 0.46, "mean_field_temperature_K": 6.9, "curie_weiss_temperature_K": -6.5, "model_keeps_the_order": false, "magnon_bandwidth_meV": null, "mean_spins_with_what_they_induce_μB": {"Co": 4.0}, "chief_couplings": [{"pair": "Co–Co", "distance_Å": 4.58, "neighbours": 4, "spins": "half opposed", "J_meV": 0.08}, {"pair": "Co–Co", "distance_Å": 5.58, "neighbours": 4, "spins": "half opposed", "J_meV": -0.03}, {"pair": "Co–Co", "distance_Å": 5.58, "neighbours": 4, "spins": "half opposed", "J_meV": -0.02}, {"pair": "Co–Co", "distance_Å": 6.48, "neighbours": 2, "spins": "opposed", "J_meV": -0.89}, {"pair": "Co–Co", "distance_Å": 9.09, "neighbours": 2, "spins": "parallel", "J_meV": 0.0}]}, "structure": {"cell": {"a": 4.579, "c": 9.088}, "sites": [["Li", "2a", 0, 0, 0], ["Mg", "2a", 0, 0, 0.338], ["Co", "2a", 0, 0, 0.6708], ["F", "4c", 0.1946, 0.1946, 0.5083], ["F", "4c", 0.198, 0.198, 0.8311], ["F", "4c", 0.2097, 0.2097, 0.1746]], "relaxed_in": "r²SCAN+U (U = 2.3 eV on Co)", "starting_structure": "a calculated one from the Alexandria database"}, "ground_state": {"method": "r²SCAN+U", "program": "dft", "energy_above_hull_meV_per_atom": 5, "magnetic_order": "antiferromagnetic"}, "notes_on_the_results": {"notes": ["They are fitted to E = −Σ J e·e over pairs of unit vectors, so a positive J favours parallel spins. There are 5 couplings, out to 9.1 Å, which take in those of longer bonds. The fit has no separate term for 3 bonds within that reach, the shortest at 6.48 Å, so their couplings are either missing or taken in by others. The fit misses the energies by 0.00 meV per spin, where those energies span 2.0 meV per spin.", "All of one atom's couplings add up to: Co +1.78 meV. In such a sum each counts as positive where it favours this order. In the model, parallel spins lie 1.7 meV per spin above this order, with the structure held.", "Cooled in UppASD, the model ends in a spiral or canted state, under 0.01 meV per spin below this order. That gain is 0.2% of the cooled state's energy. In that state the Co–Co pairs at 4.58 Å that are opposed in this order have a mean cosine of +0.01, and the Co–Co pairs at 4.58 Å that are parallel in this order have a mean cosine of −0.01.", "In a classical Monte Carlo (UppASD) the cooled state orders at 0.46 K, against 6.9 K in mean field. That state isn't the collinear order that was calculated, but is nearly level with it and has no net moment either, so its temperatures are taken for the crystal's. In one direction its order has next to no stiffness, since its layers or chains are hardly coupled or since couplings cancel, and a lone layer or chain of such spins never quite orders. So the Monte Carlo's figure is only an estimate: the temperature at which the order spreads across the finite sample that was simulated, or across one of its layers. Whether and where the real crystal orders would depend on its anisotropy and on quantum fluctuations, which are left out."]}, "run_times": {"this_property": ["r²SCAN+U single point, 5 runs (36 atoms, spin-polarised): from 11 s (24 k-points) to 57 s (32 k-points) on 16 vCPUs (Intel Xeon), summing to 2.1 min.", "r²SCAN+U single point, 9 runs (spin-polarised): from 29 s (18 atoms, 75 k-points) to 72 s (36 atoms, 36 k-points) on 4 vCPUs (Intel Xeon), summing to 7.7 min.", "UppASD, classical Heisenberg Monte Carlo temperature scan with the model's ground state and spin waves (4 spins and 32 couplings per cell, supercells of some thousands of spins): 80 s on 16 vCPUs (AMD EPYC).", "Together these used 86 vCPU-minutes."]}}